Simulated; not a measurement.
{"formula": "B", "space_group": "Pnnm", "property": "effective masses", "method": {"name": "r²SCAN without spin–orbit coupling or phonons, as the bare bands' conductivity masses, averaged over each edge's carriers at 300 K", "program": "The DFT code and BoltzTraP2 26.3.1", "known_error": "In our tests against HSE06 with spin–orbit coupling, r²SCAN's mean masses were 8% off for the electrons of 12 semiconductors and 13% off for the holes of nine, which were mostly too light."}, "notes": ["A carrier's mass is the harmonic mean over directions.", "The distance to the next band is the least at one k-point, among the states within 0.1 eV of the edge.", "Coordinates of k are in the reciprocal axes of the conventional cell.", "The remaining notes are on the crystal's structure and ground state.", "A real form can lie above another if it is made at high pressure or temperature. DFT can also misrank two forms, as r²SCAN puts rutile above anatase, and hcp Co above bcc.", "The gap in r²SCAN is typically 20 to 30% too narrow, by our tests."], "caution": "The crystal's structure or ground state is in some doubt; see the notes after the results.", "values": {"electron_mass_mₑ": 0.52, "electron_masses_by_direction_mₑ": {"along c": 0.25, "along b": 1.1, "along a": 1.3}, "electron_density_of_states_mass_mₑ": 1.7, "effective_density_of_conduction_states_at_300_K_per_cm3": 5.6e+19, "conduction_bottom_at": "near k = (0.17, 0.37, 0.5)", "distance_to_the_next_conduction_band_eV": 0.0, "hole_mass_mₑ": 0.63, "hole_masses_by_direction_mₑ": {"along c": 0.36, "along a": 0.77, "along b": 1.5}, "hole_density_of_states_mass_mₑ": 1.8, "effective_density_of_valence_states_at_300_K_per_cm3": 6.2e+19, "valence_top_at": "near k = (0, 0.16, 0.36)", "distance_to_the_next_valence_band_eV": 0.13}, "measured": ["Measured on B (β-rhombohedral, R-3m): electron mass 4.5 m_e.", "Measured on B (β-rhombohedral, R-3m): hole mass 1.8 m_e."], "structure": {"cell": {"a": 5.031, "b": 5.6, "c": 6.935}, "sites": [["B", "4g", 0.1479, 0.2292, 0], ["B", "4g", 0.3302, 0.9807, 0], ["B", "4g", 0.3357, 0.4924, 0], ["B", "8h", 0.1531, 0.4072, 0.2081], ["B", "8h", 0.1606, 0.7192, 0.1253]], "relaxed_in": "r²SCAN", "starting_structure": "a calculated one from the Materials Project"}, "ground_state": {"method": "r²SCAN", "program": "dft", "energy_above_hull_meV_per_atom": 29, "magnetic_order": "none"}, "notes_on_the_results": {"notes": ["The remaining notes are on the crystal's structure and ground state.", "Another structure of this formula, a measured one (COD 9017847) in space group R-3m, lies 29 meV per atom below the crystal."]}, "run_times": {"this_property": ["r²SCAN single point with band energies, 6 runs (28 atoms, 48 k-points): from 5 s (bands at 60 k-points) to 12 s (bands at 320 k-points) on 16 vCPUs, summing to 58 s.", "r²SCAN single point with band energies (28 atoms, 48 k-points, bands at 2 k-points): 5 s on 4 vCPUs (Intel Xeon).", "BoltzTraP2, band interpolation and Boltzmann transport (28 atoms, 5 bands, 781 irreducible k-points): 21 s on 4 vCPUs (Intel Xeon).", "Together these used 17 vCPU-minutes."]}}